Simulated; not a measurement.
{"formula": "Ag2GaSnSe4", "space_group": "I-4", "property": "electric field gradients and quadrupole couplings", "method": {"name": "r²SCAN+rVV10", "program": "dft", "known_error": "In our tests on 74 crystals, none a known magnet or with a U, 83 quadrupole couplings lay typically 10% from the measured ones, but small ones can be far off, and in four salts with nearly degenerate d orbitals Fe's Mössbauer splittings were mostly 1.6 to 3 times too large."}, "notes": ["The gradients are for atoms at rest. Vzz is the tensor's principal value of largest size. A coupling is the size of eQVzz/h, for the isotope's tabulated quadrupole moment Q (Stone, IAEA, INDC(NDS)-0833, 2021). A site's number counts its element's sites in the structure's order.", "Spin–orbit coupling is left out, which can move the gradients at and beside Sn. In our tests it moved some heavy elements' by next to nothing, and Bi's in Bi₂Se₃ by over half."], "caution": "Some of these results are doubtful; see the notes after them.", "values": {"sites": {"Ag1": {"Vzz_1e21_V_per_m2": 4.39, "asymmetry": 0.0}, "Ag2": {"Vzz_1e21_V_per_m2": -0.47, "asymmetry": 0.0}, "Ga": {"Vzz_1e21_V_per_m2": 0.52, "asymmetry": 0.0, "Vzz_axis": "along c", "isotope": "69Ga", "quadrupole_coupling_size_MHz": 2.16, "highest_NQR_line_MHz": 1.08}, "Sn": {"Vzz_1e21_V_per_m2": -1.8, "asymmetry": 0.0}, "Se": {"Vzz_1e21_V_per_m2": -16.9, "asymmetry": 0.82}}}, "structure": {"cell": {"a": 6.05, "c": 11.8}, "sites": [["Ag", "2a", 0, 0, 0], ["Ag", "2c", 0, 0.5, 0.25], ["Ga", "2b", 0, 0, 0.5], ["Sn", "2d", 0, 0.5, 0.75], ["Se", "8g", 0.2267, 0.2408, 0.3844]], "relaxed_in": "r²SCAN+rVV10", "starting_structure": "a calculated one from the Alexandria database"}, "ground_state": {"method": "r²SCAN+rVV10", "program": "dft", "energy_above_hull_meV_per_atom": 103, "magnetic_order": "ferromagnetic", "kind_of_order_is_decided_in_this_method": false}, "notes_on_the_results": {"notes": ["The run for the nuclei lost most of the crystal's weak moments, so its values aren't those of the magnetic state.", "By Löwdin's projections, Ga's p orbital along the axis of Vzz holds 0.57 electrons, and the two across it 0.58 each on average. These counts move charge from anions to cations, so they compare only between sites with like neighbours, and to about 0.03 electron. In our tests an imbalance of under 0.2 electron followed the gradient poorly.", "At Ag1, Ag2, Sn and Se, a coarser mesh of k-points may change the gradient by up to a quarter, or by 0.04 × 10²¹ V/m² where it is small.", "Where the asymmetry is near 1, Vzz's sign and axis say little.", "The remaining notes are on the crystal's structure and ground state.", "The magnetic order is undecided, since no order with opposed spins was tried. DFT often gives a metal weak moments that the real one lacks, so this one's may not be real."]}, "run_times": {"this_property": ["r²SCAN+rVV10 single point with electric field gradients, 2 runs (8 atoms, spin-polarised): 87 s (864 k-points) and 4.0 min (2,000 k-points) on 16 vCPUs (AMD EPYC).", "r²SCAN+rVV10 single point (8 atoms, 432 k-points, spin-polarised): 63 s on 16 vCPUs (AMD EPYC).", "Together these used 1.7 vCPU-hours."]}}